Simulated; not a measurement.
{"formula": "Cs2HfIBr5", "space_group": "I4mm", "property": "electric field gradients and quadrupole couplings", "method": {"name": "r²SCAN+rVV10", "program": "dft", "known_error": "In our tests on 74 crystals, 83 quadrupole couplings of various elements lay typically 10% from the measured ones, and within 25% four times in five, though small ones can be far off."}, "notes": ["The gradients are for atoms at rest. Vzz is the tensor's principal value of largest size. A coupling is the size of eQVzz/h, for the isotope's tabulated quadrupole moment Q (Stone, IAEA, INDC(NDS)-0833, 2021). A site's number counts its element's sites in the structure's order.", "Spin–orbit coupling is left out, which can move the gradients at and beside Hf and I. In our tests it moved some heavy elements' by next to nothing, and Bi's in Bi₂Se₃ by over half.", "The remaining notes are on the crystal's structure and ground state.", "The gap of a halide in r²SCAN+rVV10 is typically 25 to 35% too narrow, by our tests.", "With spin–orbit coupling a gap in r²SCAN+rVV10 is usually too narrow, so it needn't be nearer the real one than the gap without."], "values": {"sites": {"Cs": {"Vzz_1e21_V_per_m2": -1.69, "asymmetry": 0.09, "isotope": "133Cs", "quadrupole_coupling_size_MHz": 0.141, "highest_NQR_line_MHz": 0.03}, "Hf": {"Vzz_1e21_V_per_m2": 4.49, "asymmetry": 0.0, "isotope": "177Hf", "quadrupole_coupling_size_MHz": 366, "highest_NQR_line_MHz": 78.3}, "I": {"Vzz_1e21_V_per_m2": 21.8, "asymmetry": 0.0, "isotope": "127I", "quadrupole_coupling_size_MHz": 363, "highest_NQR_line_MHz": 109}, "Br1": {"Vzz_1e21_V_per_m2": 13.0, "asymmetry": 0.0, "Vzz_axis": "along c (towards a neighbouring Hf)", "isotope": "79Br", "quadrupole_coupling_size_MHz": 97.1, "highest_NQR_line_MHz": 48.6}, "Br2": {"Vzz_1e21_V_per_m2": 12.6, "asymmetry": 0.02, "Vzz_axis": "at right angles to c (towards a neighbouring Hf)", "isotope": "79Br", "quadrupole_coupling_size_MHz": 94.2, "highest_NQR_line_MHz": 47.1}}}, "structure": {"cell": {"a": 7.741, "c": 10.916}, "sites": [["Cs", "4b", 0, 0.5, 0], ["Hf", "2a", 0, 0, 0.2472], ["I", "2a", 0, 0, 0.5091], ["Br", "2a", 0, 0, 0.0084], ["Br", "8c", 0.2384, 0.2384, 0.2513]], "relaxed_in": "r²SCAN+rVV10", "starting_structure": "a calculated one from the Alexandria database"}, "ground_state": {"method": "r²SCAN+rVV10", "program": "dft", "energy_above_hull_meV_per_atom": 7, "magnetic_order": "none"}, "notes_on_the_results": {"notes": ["By Löwdin's projections, Br1's p orbital along the axis of Vzz holds 1.71 electrons, and the two across it 1.81 each on average; Br2's p orbital along the axis of Vzz holds 1.72 electrons, and the two across it 1.81 each on average. These counts move charge from anions to cations, so they compare only between sites with like neighbours, and to about 0.03 electron. In our tests an imbalance of under 0.2 electron followed the gradient poorly."]}, "run_times": {"this_property": ["r²SCAN+rVV10 single point with electric field gradients (9 atoms, 5×5×5 k-mesh): 31 s on 4 vCPUs (Intel Xeon).", "r²SCAN+rVV10 single point (9 atoms, 5×5×5 k-mesh): 47 s on 4 vCPUs (Intel Xeon).", "Together these used 5.2 vCPU-minutes."]}}